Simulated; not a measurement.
{"formula": "BaAgSeF", "space_group": "P4/nmm", "property": "point defect", "of": {"defect": "K on Ba's site"}, "method": {"name": "HSE06 supercell at one k-point, with the atoms held where r²SCAN left them after a search in PBEsol, and corrected for its size", "program": "VASP 6.6.1, with our DFT code for the band gap and the permittivities, and pydefect 0.10.1 for the correction"}, "notes": ["Charges from +1 to −1 were calculated, in a supercell of 48 atoms whose images lie 9.7 Å apart. There, at one mean-value k-point, away from Γ, VASP relaxed seven defect structures with PBEsol, and then, with r²SCAN, the best at each charge that the defect held. A relaxation stops, often at its first step in the second functional, once it is predicted to gain under 4 meV more in the first or 8 meV in the second, and that gain is counted. One that runs out of steps may have up to 50 meV left. The size correction (after Kumagai and Oba) uses a static permittivity of 12.7 to 14.8 by axis.", "Only the nearest neighbours are listed, so longer bonds may be left out.", "A shallow level's depth isn't the hybrid's own, since the model takes its mass and permittivity from the study in r²SCAN.", "The remaining notes are on the crystal's structure and ground state.", "r²SCAN puts Cu's and Ag's filled d levels too high, so such a compound's gap is typically 0.6 to 1.1 eV too narrow, and can close."], "caution": "Some of these results are doubtful; see the notes after them.", "values": {"host_band_gap_eV": 2.27, "stable_charges": [0, -1], "transition_levels": [{"charges": "0/-1", "above_valence_band_eV": 0.07, "below_conduction_band_eV": 2.19, "kind": "shallow acceptor"}]}, "structure": {"origin_choice": 2, "cell": {"a": 4.354, "c": 9.489}, "sites": [["Ag", "2a", 0.75, 0.25, 0], ["Ba", "2c", 0.25, 0.25, 0.3411], ["Se", "2c", 0.25, 0.25, 0.8185], ["F", "2b", 0.75, 0.25, 0.5]], "relaxed_in": "r²SCAN", "starting_structure": "a calculated one from the Materials Project"}, "ground_state": {"method": "r²SCAN", "program": "our DFT code", "energy_above_hull_meV_per_atom": 0, "magnetic_order": "none"}, "notes_on_the_results": {"notes": ["VASP then ran HSE06 on two of the defect's structures and on the perfect cell, with the atoms held. Those are the states that were stable in r²SCAN or might become so, and the hybrid hasn't tested any other charge. The valence-band top is the perfect cell's highest level, moved by r²SCAN's step from its k-point to the true top, and the gap of 2.3 eV is HSE06's by our DFT code.", "As the Fermi level rises through the gap, the defect's charge goes from 0 to −1. (0/−1) is shallow: no deeper state of its hole was found, and a hydrogen-like model with a calculated band mass of 1.1 free-electron masses binds it by roughly 0.075 eV. No positive state was found to be stable in the gap.", "Counting from the valence-band top, the study from r²SCAN's energies, in the same gap, has (0/−1) shallow, about 0.075 eV from the valence-band top by a hydrogen-like model.", "At a charge of −1, it has 4 F at 2.72 Å and 4 Se at 3.52 Å, where Ba had 4 F at 2.65 Å and 4 Se at 3.43 Å.", "In HSE06 some of the charge is in a band at a charge of 0, so that state is left out.", "These further numbers aren't settled. A state at a charge of 0 isn't counted, since some of the charge is in a band. If it is counted, then by HSE06's own states, at 0 and −1, (0/−1) lies 0.20 eV above the valence-band top. The energy of so spread a hole depends on the cell. At its one k-point, the perfect crystal's highest filled level lies 0.12 eV below the valence-band top, and the hole gains up to 0.12 eV by exchange with itself."], "on_the_method": {"known_error": "Only two deep acceptors' levels were checked, which were 0.06 and 0.13 eV deeper than measured."}}, "run_times": {"this_property": ["Our DFT code, r²SCAN single point (8 atoms, 64 k-points): 11 s on 4 vCPUs (AMD EPYC).", "Our DFT code, HSE06 single point (8 atoms, 64 k-points): 13 s on 16 vCPUs (AMD EPYC).", "Our DFT code, r²SCAN single point with band energies (8 atoms, 147 k-points, bands at 4 k-points): 11 s on 4 vCPUs (AMD EPYC).", "Our DFT code, r²SCAN DFPT Γ-point phonons, permittivity and Born charges with their ground state (8 atoms, 72 k-points, further k-points of its own for the field's response): 31 s on 16 vCPUs (AMD EPYC).", "pydefect, finite-size charge corrections, 7 runs: 2 to 3 s each on 4 vCPUs, summing to 20 s.", "Its runs, timed or not, include those on the perfect crystal, and the semilocal search for the defect's structures."]}}